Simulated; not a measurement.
{"formula": "Nb3Al", "space_group": "Pm-3n", "property": "relaxed structure and ground state", "method": {"name": "vdW-DF2", "program": "VASP 6.6.1", "in_general": "The crystal is relaxed with density functional theory in VASP, a plane-wave PAW code, using vdW-DF2, a nonlocal van der Waals functional, with spin. DFT starts from a learned potential's guess (PET-MAD or PET-OMat) where that lies near the starting structure, and from the starting structure too where the guess goes far. A few collinear magnetic orders are tried wherever a moment survives, and the relaxation keeps the starting symmetry unless such an order lowers it. All this is at 0 K, for perfectly ordered crystals, without zero-point energy, spin–orbit coupling or a Hubbard U. VASP gives the energies, forces and stresses, and our own optimiser moves the atoms and the cell, with the stress corrected for the finite cutoff."}, "values": {"volume_Å3_per_atom": 18.47, "density_g_per_cm3": 6.87, "formation_energy_eV_per_atom": -0.175, "band_gap_eV": 0.0, "magnetic_order": "none"}, "structure": {"cell": {"a": 5.287}, "sites": [["Nb", "6c", 0.25, 0, 0.5], ["Al", "2a", 0, 0, 0]], "relaxed_in": "vdW-DF2", "starting_structure": "a calculated one from the Materials Project", "before_relaxation": {"space_group": "Pm-3n", "cell": {"a": 5.207}, "sites": [["Nb", "6c", 0.25, 0, 0.5], ["Al", "2a", 0, 0, 0]]}}, "notes_on_the_results": {"notes": ["Relaxed Nb₃Al: space group Pm-3n, 8 atoms in the primitive cell, 18.47 Å³ per atom, 6.87 g/cm³", "Neighbours: Nb has 10 Nb (2 at 2.64 and 8 at 3.24 Å) and 4 Al at 2.96 Å. Al has 12 Nb at 2.96 Å [icosahedron].", "Formation energy: −0.175 eV per atom, from bcc Nb (space group Im-3m) and fcc Al (space group Fm-3m).", "Magnetism: no moments. No lower state came from starting with parallel or opposed spins.", "Band gap (vdW-DF2): none, so it is a metal. The density of states at the Fermi level, averaged over about 0.1 eV, is 1.89 per eV per atom."]}, "run_times": {"this_calculation": ["VASP, vdW-DF2 single point, 6 runs (8 atoms): from 35 s (32 k-points, spin-polarised, light settings) to 99 s (256 k-points, spin-polarised, light settings) on 16 vCPUs, summing to 6.0 min.", "VASP, vdW-DF2 single point, 3 runs (16 atoms, 128 k-points, spin-polarised, light settings): 4.0 to 4.1 min each on 32 vCPUs, summing to 12 min.", "The learned potential PET-OMat, finite-difference Hessian to precondition DFT's relaxation (8 atoms): 11 s on 4 vCPUs (AMD EPYC).", "VASP, vdW-DF2 relaxation (8 atoms, 128 k-points, 4 steps): 2.1 min on 16 vCPUs (AMD EPYC).", "VASP, vdW-DF2 single point with band energies (8 atoms, 500 k-points, bands at 48 k-points): 90 s on 16 vCPUs (AMD EPYC).", "Together these used 9.1 vCPU-hours."]}}